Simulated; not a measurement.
{"step": "SiH3N(CH3)2* → SiH2N(CH3)2* + H*", "face": "IrSi(011)", "about": "Part of a network of reactions for the thermal atomic layer deposition of IrSi on itself. The slab was cut from the crystal at rev-vdW-DF2's lattice (a = 5.556, b = 3.295, c = 6.265 Å), and is 7.4 Å thick, with its lowest 50% of atoms held and Si outermost. In rev-vdW-DF2 it had the lowest surface energy, by only 1 to 3%, of 38 endings of 9 low-index faces that aren't polar, each in its smallest cell, at chemical potentials midway between those of the film's equilibria with its two neighbouring solids. In rev-vdW-DF2's tests of this slab with Cl, CO and an adatom, a finer k-mesh than the energies' moved an energy of adsorption by up to 0.03 eV (1.6%), and more held layers by 0.07 eV (4.1%), where the percentages are of those energies' mean size.", "method": "Plane-wave PAW DFT in our DFT code. rev-vdW-DF2 made the structures and vibrations, from starts that learned potentials proposed, and r²SCAN+rVV10, optB88-vdW and RPBE are single points on those structures. optB88-vdW is close kin to rev-vdW-DF2, so their agreement shows little, and RPBE has no dispersion, so it binds large fragments too weakly. A star marks what is adsorbed. Each fragment is alone in its cell on a clean face, where a film that grows is crowded and rough. Energies are electronic, with no zero-point energy unless they say so. The slab is Ir48Si48, with its lowest 48 atoms held, in a cell of 1.57 nm² by 25 Å, with a dipole correction. Its k-mesh is 2×2 shifted for structures and 2×2 shifted for energies, which are extrapolated from a Gaussian smearing of 0.2 eV. Each energy had a search for lower electronic states. rev-vdW-DF2's also tested for a magnet, and the other methods have spin only where it found one. Wavenumbers are with the slab held still, so by the reduced mass the stretch of a bond to one of its atoms is too low, by up to about half where that atom is much the lighter. Reactants and products are each at their lowest found, and apart, from runs that aren't among those timed here. For a metal complex that any cycle doses, a whole silane, H2, O2, O3 and N2O, that is only among the forms in which it lands from the gas. Free molecules and solids were relaxed in rev-vdW-DF2 too, in cells and meshes of their own, and each method has one cutoff for them and the slab. Atoms count as bonded within 1.22 times the sum of their covalent radii plus 0.1 Å, and hollows of different stacking aren't told apart.", "search": "The learned potential PET-MAD began 18 scans and 40 guesses with the bonds half made, and refined the lowest, which it also tried at 24 other places. Another learned potential climbed from 32 copies of the lowest tops. DFT tried 2 of the lowest paths, and a lower one may exist. Moves between sites and conformers are taken to be faster than the step. One calculator jumped between all these structures, which is the likely cause of any warning on its trajectory's energy.", "known_errors": ["Against 15 barriers of small molecules on Ru, Rh, Ir and NiAl, derived from measurements (three are those of functionals that match molecular beams, one of them RPBE), the mean absolute error was 0.41 eV (46% of the mean size) in rev-vdW-DF2, 0.50 (55%) in r²SCAN+rVV10, 0.35 (39%) in optB88-vdW and 0.16 (18%) in RPBE. On average rev-vdW-DF2 put the 7 from the gas 0.56 eV (77%) too low, the 5 splittings on the surface 0.29 eV (31%) too low and the 3 recombinations 0.28 eV (22%) too high. In rev-vdW-DF2, 29 differences between them of over 0.2 eV (0.87 on average) were 58% off, and 86% had the right sign. So rev-vdW-DF2 missed our pass mark (0.2 eV and 25%, with differences under 50% off and 85% right in sign). RPBE met it. Trends between faces are barely tested. No measured case had a halogen, a precursor or a large ligand, or was on Mo or a silicide.", "A random 162 steps were searched again on PET-MAD alone, about three times as hard and from another seed. In rev-vdW-DF2 its top was over 0.1 eV lower (about 14% of a typical barrier) in 24, and that much higher in 11. Only 10 of the lower ones were converged saddles that lead to the products, and those were at most 0.5 eV lower.", "As a test of the program alone, VASP made r²SCAN+rVV10 single points on the same structures for 1099 steps of smaller fragments without spin. Its barriers differed from our DFT code's by a mean 0.004 eV (0.6% of their mean size), and by at most 0.03."], "outcome": "The top is a saddle that was converged on DFT's forces, with a negative curvature along its mode. DFT relaxations from its two sides gave the structures before and after it. Those could stop at 0.05 eV/Å, so either may be a shelf and no true minimum. The saddle's mode hardly changes the reacting Si–H distance, so it's mainly another motion, such as a turn, a slide or an approach to the slab.", "top_above_the_reactants_eV": {"rev-vdW-DF2": 0.06, "r²SCAN+rVV10": 0.07, "optB88-vdW": 0.09, "RPBE": 0.13, "range": "0.07 eV, of values near zero (0.03 eV without RPBE)"}, "top_above_the_free_molecule_eV": {"rev-vdW-DF2": -1.43, "r²SCAN+rVV10": -1.68, "optB88-vdW": -1.39, "RPBE": -0.22, "range": "1.46 eV, 124% of their mean size (0.29 eV without RPBE)", "signs": "agree"}, "reaction_energy_eV": {"rev-vdW-DF2": -1.52, "r²SCAN+rVV10": -1.81, "optB88-vdW": -1.29, "RPBE": -1.4, "range": "0.52 eV, 35% of their mean size (0.52 eV without RPBE)", "signs": "agree"}, "rates": {"about": "By transition-state theory, at kT/h over the highest in free energy of the top and the two sides, with no tunnelling, diffusion or count of equivalent paths. Where two fragments meet, a constant is per site, and is to be multiplied by both coverages. The adsorbate's atoms vibrate harmonically on a rigid slab, with imaginary modes and those under 50 cm⁻¹ raised to that, which understates the entropy of what is loosely bound.", "°C": [200, 300, 400], "forward": {"rev-vdW-DF2_zero_point_change_to_the_top_eV": -0.02, "rev-vdW-DF2_prefactor_over_the_top_at_300_°C_per_s": "7.5e+11", "log10_rate_constant_per_s": {"rev-vdW-DF2": [11.5, 11.6, 11.6], "r²SCAN+rVV10": [11.4, 11.5, 11.6], "optB88-vdW": [11.1, 11.3, 11.3], "RPBE": [10.7, 10.9, 11.0], "range": [0.8, 0.7, 0.6], "range_without_RPBE": [0.4, 0.3, 0.3]}}, "backward": {"rev-vdW-DF2_zero_point_change_to_the_top_eV": 0.02, "rev-vdW-DF2_prefactor_over_the_top_at_300_°C_per_s": "1.2e+13", "log10_rate_constant_per_s": {"rev-vdW-DF2": [-4.0, -1.0, 1.1], "r²SCAN+rVV10": [-7.1, -3.6, -1.1], "optB88-vdW": [-1.9, 0.7, 2.5], "RPBE": [-3.6, -0.6, 1.4], "range": [5.2, 4.3, 3.6], "range_without_RPBE": [5.2, 4.3, 3.6]}}, "from_the_gas": {"about": "Of an ideal gas that is trapped at every collision, and then either leaves or takes this step, on 15 sites a nm².", "collisions_per_site_and_s_at_10_Pa": [9300.0, 8500.0, 7800.0], "log10_chance_per_collision": {"rev-vdW-DF2": [0.0, 0.0, 0.0], "r²SCAN+rVV10": [0.0, 0.0, 0.0], "optB88-vdW": [0.0, 0.0, 0.0], "RPBE": [-4.3, -4.6, -4.7], "range": [4.3, 4.6, 4.7], "range_without_RPBE": [0.0, 0.0, 0.0]}}}, "in_rev-vdW-DF2": {"apart": {"SiH3N(CH3)2*": "N to 1 Si", "SiH2N(CH3)2*": "N to 1 Si; Si to 2 Ir and 1 Si; H to 1 Ir", "H*": "H to 1 Ir"}, "along_the_path": {"before": {"eV_against_the_top_on_the_structures_mesh": -0.05, "parting_Si10–H13_Å": 1.48, "bonded": "N to 1 Si"}, "top": {"eV_against_the_top_on_the_structures_mesh": 0.0, "parting_Si10–H13_Å": 1.53, "bonded": "N to 1 Si"}, "after": {"eV_against_the_top_on_the_structures_mesh": -0.64, "parting_Si10–H13_Å": 2.44, "bonded": "N to 1 Si; Si to 2 Ir; H to 1 Ir"}}, "at_the_top": {"bonds_to_the_slab_Å": {"N5–Si(s)": [1.98]}, "own_bonds_Å": {"C1–N5": 1.5, "N5–C6": 1.5, "N5–Si10": 1.87, "Si10–H11": 1.5, "Si10–H12": 1.48, "Si10–H13": 1.53}, "bader_charge_e": -0.05, "bader_charges_e": {"C1": 0.26, "N5": -1.51, "C6": 0.26, "Si10": 2.61}, "work_function_eV": {"clean": 4.95, "with_it": 4.13}, "largest_move_of_a_slab_atom_Å": 0.14, "wavenumbers_cm-1": "38i 78 89 132 210 220 243 279 296 332 376 440 523 571 633 796 858 886 981 987 1076 1091 1153 1200 1380 1407 1418 1429 1439 1447 1787 2076 2222 2927 2930 3009 3010 3020 3023", "structure_Å": "C1 0.00 0.00 2.78; H2 0.77 0.65 2.33; H3 -0.16 0.28 3.83; H4 0.34 -1.04 2.72; N5 -1.28 0.13 2.01; C6 -2.29 -0.80 2.62; H7 -1.93 -1.83 2.52; H8 -2.44 -0.55 3.68; H9 -3.25 -0.70 2.07; Si10 -1.89 1.89 2.15; H11 -2.41 1.84 3.57; H12 -0.77 2.86 2.12; H13 -3.16 2.11 1.31; Si(s) -0.97 -0.25 0.10"}}, "notes": ["SiH3N(CH3)2* is taken as it lands from the gas, with no full bond from its Si to the slab. A form with one may be much lower, and may be the one in which it lands on another face."], "doubts": ["Some of these results are doubtful; see the notes after them."], "notes_on_the_results": {"doubts": ["SiH3N(CH3)2* has a pose 0.61 eV lower in rev-vdW-DF2 that counts as broken, though its Si–H distance is only 2.02 Å, so its energy depends on where a bond is taken to end.", "On PET-MAD the molecule broke as it landed in 19 of 112 tries, so it probably also has a faster way to split than this one."]}, "run_times": ["a search for a fragment's poses with the learned potential PET-MAD (109 atoms): 1,099 s on 16 vCPUs (AMD EPYC).", "a search for a step's saddles with the learned potential PET-MAD (109 atoms): 1,589 s on 16 vCPUs (Intel Xeon).", "rev-vdW-DF2 search for a saddle and its ends in our DFT code, with the learned potential PET-MAD choosing the steps, 2 runs (109 atoms): 624 to 665 s each on 16 vCPUs (AMD EPYC, Intel Xeon).", "rev-vdW-DF2 relaxation of a slab in our DFT code (96 atoms): 55 s on 16 vCPUs (AMD EPYC).", "rev-vdW-DF2 single point on a slab in our DFT code, with a search for lower electronic states, 3 runs (96 to 109 atoms): 29 to 450 s each on 16 vCPUs (AMD EPYC, Intel Xeon).", "r²SCAN+rVV10 single point on a slab in our DFT code, with a search for lower electronic states, 2 runs (96 to 109 atoms): 116 to 540 s each on 16 vCPUs (AMD EPYC, Intel Xeon).", "optB88-vdW single point on a slab in our DFT code, with a search for lower electronic states, 2 runs (96 to 109 atoms): 31 to 48 s each on 16 vCPUs (AMD EPYC).", "RPBE single point on a slab in our DFT code, with a search for lower electronic states, 2 runs (96 to 109 atoms): 21 to 44 s each on 16 vCPUs (AMD EPYC).", "searches for saddles and their ends with a learned potential, and not DFT (109 atoms): 14 s on one shared H100.", "rev-vdW-DF2 force constants of an adsorbate by finite differences in our DFT code, 3 runs (109 atoms): 886 to 1,395 s each on 16 vCPUs (Intel Xeon)."]}